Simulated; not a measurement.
{"formula": "SrMn2V2O8", "space_group": "I4_1cd", "property": "relaxed structure and formation energy", "method": {"name": "r²SCAN+U (U = 1.7 eV on Mn and 1 eV on V)", "program": "dft", "known_error": "On oxides and halides with a U in our tests, it missed measured formation enthalpies by 0.03 eV per atom and volumes by 1% on average. Its competing phases and elements may have used one too. Put on one zero, their energies agreed within 0.13 meV per atom in nine of ten, but about one magnetic run in fifty ended in another state."}, "notes": ["A learned potential took the relaxation's first steps, and DFT finished it. No distortion of lower symmetry was looked for, except any that an order of spins or orbitals brings, so the crystal may be unstable against one.", "The hull is built from a list of measured and predicted phases of these elements, in the same method. Most of those were relaxed by a learned potential and then loosely by DFT, which in a few left the potential's cell as it was.", "The energies of the metals with a U, and of O₂, F₂ and Cl₂, each have a shift that is fitted to measured formation enthalpies.", "A label such as O1 counts that element's sites, in the structure's order.", "The formation energy is relative to fcc Sr (ferromagnetic in r²SCAN, unlike the real metal; the moments lower that metal by about 8 meV per Sr atom), Mn's fitted energy, V's fitted energy and O₂'s fitted energy.", "Our list of phases has no other structure of this formula, so none was compared.", "In our tests on oxides of divalent Mn or Ni, the gap in r²SCAN with a U was mostly too narrow, by up to 1.8 eV.", "r²SCAN+U can choose the wrong magnetic order, or give one to a crystal that really has none."], "values": {"formation_energy_eV_per_atom": -2.56, "energy_above_hull_meV_per_atom": 0, "band_gap_eV": 2.42, "gap_is_direct": false, "least_direct_gap_eV": 2.46, "density_g_per_cm3": 4.23, "volume_Å3_per_atom": 12.89, "magnetic_order": "antiferromagnetic", "kind_of_order_is_decided_in_this_method": true, "net_moment_μB_per_formula_unit": 0.0, "dimensions_of_bonding": 3, "is_polar": true, "nearest_neighbours_Å": {"V–O": 1.69, "Mn–O": 2.09, "Sr–O": 2.61}, "neighbours": {"Sr": "10 O at 2.61 to 3.04 Å [2 more O at 3.63 Å]", "Mn": "6 O at 2.09 to 2.21 Å [MnO₆ octahedron, angles 81 to 98°]", "V": "4 O at 1.69 to 1.74 Å [VO₄ tetrahedron, angles 105 to 115°]", "O1": "1 V at 1.69 Å, 1 Mn at 2.09 Å (V–O–Mn 133°) and 1 Sr at 2.61 Å", "O2": "1 V at 1.72 Å, 1 Mn at 2.12 Å (V–O–Mn 122°) and 2 Sr at 2.69 and 2.90 Å", "O3 and O4": "1 V at 1.73 to 1.74 Å, 2 Mn at 2.11 to 2.21 Å and 1 Sr at 2.88 to 3.04 Å"}, "shortest_distances_of_other_pairs_Å": {"Mn–Mn": 2.96, "Mn–V": 3.36, "Sr–Mn": 3.45, "Sr–V": 3.46, "V–V": 3.72}, "lowest_mixture_of_other_formulas": [{"formula": "Mn3V2O8", "space_group": "Cmce", "share_of_atoms": 0.667, "formation_energy_eV_per_atom": -2.3, "structure_is_from": "the Materials Project"}, {"formula": "Sr3V2O8", "space_group": "R-3m", "share_of_atoms": 0.333, "formation_energy_eV_per_atom": -3.057, "structure_is_from": "the Materials Project"}], "energy_above_that_mixture_meV_per_atom": -7}, "structure": {"cell": {"a": 12.437, "c": 8.671}, "sites": [["Sr", "8a", 0, 0, 0], ["Mn", "16b", 0.1675, 0.17, 0.2961], ["V", "16b", 0.0785, 0.264, 0.9284], ["O", "16b", 0.0014, 0.1757, 0.3349], ["O", "16b", 0.0025, 0.3582, 0.5156], ["O", "16b", 0.1537, 0.1865, 0.0548], ["O", "16b", 0.1563, 0.3321, 0.794]], "relaxed_in": "r²SCAN+U (U = 1.7 eV on Mn and 1 eV on V)", "before_relaxation": {"source": "a calculated one from the Materials Project", "space_group": "I4_1cd", "cell": {"a": 12.645, "c": 8.825}, "sites": [["Sr", "8a", 0, 0, 0], ["Mn", "16b", 0.1662, 0.1693, 0.2942], ["V", "16b", 0.0789, 0.2641, 0.9259], ["O", "16b", 0.0014, 0.1749, 0.333], ["O", "16b", 0.0029, 0.3594, 0.5107], ["O", "16b", 0.1533, 0.1872, 0.0544], ["O", "16b", 0.1569, 0.3321, 0.7904]]}}, "notes_on_the_results": {"notes": ["Through its 10 O, Sr shares faces with 2 Mn, edges with 2 Sr, 2 Mn and 4 V, and corners with 4 Mn and 2 V. Through its 6 O, Mn shares a face with 1 Sr, edges with 1 Sr and 2 Mn, and corners with 2 Sr and 6 V. Through its 4 O, V shares edges with 2 Sr, and corners with 1 Sr and 6 Mn.", "The relaxed crystal is itself among the listed phases, one from the Materials Project, and the Materials Project or the COD lists a sample in its space group.", "Occupations of the d shells' natural orbitals, out of 1 for each spin, with U = 1.7 eV on Mn and 1 eV on V: Mn, majority 0.99 × 3, 0.97, 0.96 and minority 0.10 × 2, 0.04, 0.03 × 2; V, 0.36, 0.34 × 2, 0.30, 0.29 in both spins.", "The band gap is indirect, from a point near k = (0, 0, 0.54) to the zone-boundary point k = (1, 0, 0). The least direct gap lies at a point near k = (0.08, 0, 0.6). Here k is in the reciprocal axes of the conventional cell."]}, "run_times": {"relaxation_and_ground_state": ["The learned potential PET-OMat, first guess at the structure, which DFT may not use (52 atoms): 13 s on 4 vCPUs (AMD EPYC).", "r²SCAN+U single point, 35 runs (spin-polarised): from 22 s (52 atoms, 3×3×3 k-mesh, light settings) to 94 s (104 atoms, 12 k-points, light settings) on 16 vCPUs (AMD EPYC), summing to 26 min.", "r²SCAN+U relaxation, 2 runs (52 atoms, 3×3×3 k-mesh, spin-polarised): 52 s (5 steps) and 57 s (6 steps) on 16 vCPUs (AMD EPYC).", "r²SCAN+U single point with band energies, 3 runs (52 atoms, 81 k-points, spin-polarised): from 90 s (bands at 15 k-points) to 2.3 min (bands at 39 k-points) on 16 vCPUs (AMD EPYC), summing to 5.4 min.", "Together these used 8.8 vCPU-hours."]}}